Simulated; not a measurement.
{"formula": "Mn2Pd3Au3", "space_group": "Immm", "property": "magnetocrystalline anisotropy and orbital moments", "method": {"name": "r²SCAN with spin–orbit coupling, in the projected form, by second variation, summed by tetrahedra", "program": "dft", "known_error": "On 20 ferromagnetic metals in our tests, given their measured structures and orders, it had the measured easy direction for 16 and the anisotropy constant within a factor of two for 10, but another order can reverse its sign. r²SCAN has no unique form for spins that can tilt. On 60 random magnets with small cells, in the DFT code but with smearing, older PAW data and coarser k-meshes, the spin–orbit part in its multicollinear form, which we trust less, differed from the projected form's by a median of 21%, and had the other sign for 6. In the projected form, second variation came within 10% of self-consistent runs for 56 of the 58 of those that had both."}, "notes": ["The anisotropy field is 2K/M, the magnetic hardness is √(K/μ₀M²), and the bound on the energy product is for a coercivity as large as that field.", "With so heavy an element, second variation can be a third off a self-consistent result.", "The anisotropy is for 0 K, and includes the dipolar energy. We haven't tested the orbital moments against measurements.", "An element's sites are numbered as they come in the structure.", "The remaining notes are on the crystal's structure and ground state.", "r²SCAN can give a metal moments that are too large, or that the real one lacks, and can choose the wrong order."], "caution": "The crystal's structure or ground state is in some doubt; see the notes after the results.", "values": {"anisotropy_constant_MJ_per_m3": 0.22, "anisotropy_energy_meV_per_magnetic_atom": 0.086, "easy_axis": "c", "hard_axis": "a", "direction_is_clear_of_the_k_point_error": true, "anisotropy_field_T": 0.68, "magnetic_hardness_parameter": 0.65, "bound_on_the_energy_product_kJ_per_m3": 127, "spin_magnetisation_T": 0.8, "orbital_moments_μB": {"spins along c": {"Mn": -0.001, "Pd1": -0.004, "Pd2": 0.009, "Au2": 0.021}, "spins along b": {"Mn": 0.006, "Pd1": 0.011, "Pd2": 0.006, "Au2": 0.023}}}, "structure": {"cell": {"a": 4.701, "b": 4.722, "c": 11.525}, "sites": [["Mn", "4i", 0, 0, 0.248], ["Pd", "2a", 0, 0, 0], ["Pd", "4j", 0.5, 0, 0.3709], ["Au", "2c", 0.5, 0.5, 0], ["Au", "4j", 0.5, 0, 0.131]], "relaxed_in": "r²SCAN", "starting_structure": "a calculated one from the Alexandria database"}, "ground_state": {"method": "r²SCAN", "program": "dft", "energy_above_hull_meV_per_atom": 98, "magnetic_order": "ferromagnetic"}, "notes_on_the_results": {"notes": ["Spin–orbit coupling is added to the collinear state by second variation. In r²SCAN the spin moments within atomic spheres are Mn 4.14, Pd2 0.12, Au2 0.07 μB.", "The easiest direction is c. Spins along b cost 0.086 meV per magnetic atom more, and along a, the hardest, 0.145. The barrier between the first two is K = 0.216 MJ/m³, to within about 0.026 from the k-points and how they are summed.", "In meV per magnetic atom, the energy along b less that along c is made of +0.170 from spin–orbit coupling in second variation with smearing, −0.008 from removing the smearing and −0.076 from the dipolar fields between the atoms (without a sample's shape). Half the change in each element's spin–orbit energy is Mn −0.103, Pd +0.141, Au +0.023. That splits what two elements cause together equally between them, and would add up to the first part if second order were exact. Here the shares add up to +0.061, which is far from it, so they are at best a rough guide to which element causes the anisotropy.", "Orbital moments are means over a site's atoms, projected on orthogonalised (Löwdin) atomic orbitals, in second variation, and positive where parallel to the atom's spin.", "The dipolar part is summed over the spin density of the run without spin–orbit coupling. It leaves out each atom's field on itself, taking an atom to be all the points that lie nearest to it. With touching spheres as the atoms, it would be −0.074 meV per magnetic atom, in place of −0.076.", "In its projected form, r²SCAN sees the spin density only along the direction that is being tested, so a tilt of the spins away from that direction has no exchange field.", "The finest k-mesh has 3,072 points. The directions' energies are summed on it by tetrahedra, which have no smearing but converge more slowly with the k-mesh. The density, the spin and orbital moments and the elements' shares have a Gaussian smearing of 0.1 eV. The PAW data and the cutoff, of 528 eV, are the defaults of the DFT code.", "The remaining notes are on the crystal's structure and ground state.", "The crystal lies 98 meV per atom above another structure of this formula, one from our own calculations in space group Cmmm."]}, "run_times": {"this_property": ["r²SCAN single point (8 atoms, 384 k-points, spin-polarised): 36 s on 4 vCPUs (Intel Xeon).", "NumPy and SciPy, dipolar sum over the spin density: 4 s on 4 vCPUs (Intel Xeon).", "r²SCAN single point with force-theorem magnetic anisotropy, continued from the converged state, 2 runs (8 atoms, 384 k-points, spin-polarised): 1.8 min and 5.6 min (3,072-point k-mesh for the non-self-consistent bands) on 4 vCPUs (Intel Xeon).", "Together these used 32 vCPU-minutes."]}}